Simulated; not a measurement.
{"formula": "CaZn3(CO3)4", "space_group": "R32", "property": "surface energy and band edges", "of": {"face": "(1 0 -1 1)", "terminations": ["2 O, with Zn at 0.51 Å beneath it as cut", "O, with O at 0.54 Å and C at 0.83 Å beneath it as cut"]}, "method": {"name": "r²SCAN on a slab, with HSE06 for the band edges that are marked so", "program": "dft", "known_error": "In our tests on ten faces, ionisation energies were on average 0.4 eV off in HSE06 and 0.8 in r²SCAN, and up to 1.1 and 1.7 too low (MgO), and seven faces' affinities 0.3 and 0.4 eV off on average, and up to 0.9 and 1.2; the surface energy is untested."}, "notes": ["The band edges are the crystal's own, and leave out the face's states in the gap, which either side may hold.", "The cut breaks 8.3 Zn–O (2.04 to 2.13 Å) and 2.8 Ca–O (2.38 Å) bonds per nm², for the two new faces together.", "The slab's two sides differ, so its energy and stress are their means, and any pair of numbers is in the order of the terminations.", "The slab is bare and stoichiometric. A learned potential (PET-OMat) chose its cut and starting positions, from which r²SCAN relaxed it, with its middle held. A reconstruction may have been missed.", "The remaining notes are on the crystal's structure and ground state.", "The gap in r²SCAN is typically 20 to 30% too narrow, by our tests."], "structure": {"cell": {"a": 9.53, "c": 7.807}, "sites": [["Ca", "3a", 0, 0, 0], ["Zn", "9d", 0.5379, 0, 0], ["C", "3b", 0, 0, 0.5], ["C", "9e", 0.4581, 0, 0.5], ["O", "9e", 0.5932, 0, 0.5], ["O", "9e", 0.8651, 0, 0.5], ["O", "18f", 0.0076, 0.2054, 0.1807]], "relaxed_in": "r²SCAN", "starting_structure": "a calculated one from the Alexandria database", "slab": {"atoms": 60, "thickness_A": 17.0, "surface_cell": {"a": 6.09, "b": 6.09, "gamma": 103.0}}}, "values": {"mean_surface_energy_J_per_m2": 0.48, "ionisation_energy_eV": [7.15, 6.69], "electron_affinity_eV": [2.53, 2.07], "ionisation_energy_hse06_eV": [8.09, 7.65], "electron_affinity_hse06_eV": [2.08, 1.64], "filled_surface_states_above_valence_top_eV": 0.39, "mean_tensile_surface_stress_averaged_over_directions_N_per_m": 2.1, "outer_atoms_move_out_from_slab_middle_A": [{"O": -0.03}, {"O": 0.05}]}, "ground_state": {"method": "r²SCAN", "program": "dft", "energy_above_hull_meV_per_atom": 16, "magnetic_order": "none"}, "run_times": {"this_property": ["The learned potential PET-OMat, first guess at the structure, which DFT may not use (20 atoms): 10 s on 4 vCPUs (Intel Xeon).", "The learned potential PET-OMat, screening and relaxations of candidate slabs, 3 runs (at most 128 atoms): from 3.3 min (1 face) to 15 min (12 faces) on 16 vCPUs, summing to 23 min.", "r²SCAN single point, 13 runs (cell with vacuum): from 16 s (100 atoms, 2 k-points) to 1.8 min (160 atoms, 8 k-points) on 16 vCPUs, summing to 9.7 min.", "r²SCAN single point, 5 runs: from 10 s (20 atoms, 80 k-points) to 67 s (60 atoms, 4 k-points, cell with vacuum) on 4 vCPUs, summing to 2.0 min.", "r²SCAN relaxation in a fixed cell, 8 runs (cell with vacuum): from 18 s (40 atoms, 9 k-points, 7 steps) to 2.6 min (160 atoms, 6 k-points, 7 steps) on 16 vCPUs, summing to 9.4 min.", "r²SCAN single point with band energies, 4 runs (cell with vacuum): from 43 s (60 atoms, 16 k-points, bands at 20 k-points) to 6.2 min (160 atoms, 8 k-points, bands at 17 k-points) on 16 vCPUs, summing to 12 min.", "r²SCAN single point with band energies, 2 runs (20 atoms, bands at 1 k-point): 4 s (3×3×3 k-mesh) and 6 s (54 k-points) on 4 vCPUs (AMD EPYC).", "HSE06 single point with band energies (20 atoms, 3×3×3 k-mesh, bands at 3 k-points): 19 s on 16 vCPUs (AMD EPYC).", "HSE06 single point, 4 runs (cell with vacuum): from 20 s (40 atoms, 4 k-points) to 2.7 min (100 atoms, 2 k-points) on 16 vCPUs, summing to 5.0 min.", "Together these used 16 vCPU-hours.", "These runs were for 4 cuts of its faces together."]}}